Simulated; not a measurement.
{"formula": "Sc2Pd5Ag", "space_group": "Pbam", "property": "orbital make-up of the electronic states", "method": {"name": "r²SCAN, with Löwdin's projections of the states", "program": "our DFT code", "known_error": "In our tests on 61 crystals, our DFT code and VASP agreed within 0.05 eV on a centre and 1 point on a share nine times in ten, but another choice of orbitals often changes a share by 10 to 60% of itself, and typically moves a centre by 0.1 eV, or by 0.3 for an early metal's d and 0.7 for a metal's p."}, "notes": ["Our DFT code projects the states on free atoms' orbitals, made orthogonal by Löwdin's method, and our own script averages over energy, so counts and shares are approximate.", "A shell's centre is the mean energy of the middle 80% of its filled states, over all its element's atoms, and its marks are the means around their 10% and 90% points. Its count includes its share of the bonds, so a formally empty shell has one too.", "Energies are from the Fermi level, and states are counted down to −12 eV, or −17 for Sc 3d. A shell may have gaps between its marks, so its centre is a mean and needn't be a level. Weight in a distant band can pull a mark far out, and the centre too.", "Densities of states are of both spins, and are converged to about 5%, except beside narrow peaks and in dips. Those at the Fermi level are averaged over about 0.1 eV, so beside a steep edge they take in its tail.", "The d shell of Sc is wide enough to take in part of the neighbours' states, so its weight in the filled states and at the Fermi level can be too high."], "caution": "Some of these results are doubtful; see the notes after them.", "values": {"filled_shells": {"Sc 3d": {"electrons_per_atom": 1.7, "centre_eV": -2.7, "lower_mark_eV": -4.9, "upper_mark_eV": -0.5}, "Pd 4d": {"electrons_per_atom": 9.4, "centre_eV": -2.92, "lower_mark_eV": -4.6, "upper_mark_eV": -1.3}, "Ag 4d": {"electrons_per_atom": 9.8, "centre_eV": -4.98, "lower_mark_eV": -5.6, "upper_mark_eV": -2.8}}, "states_at_the_fermi_level_per_eV_per_atom": 0.21, "mean_states_per_eV_per_atom_in_ranges_from_the_fermi_level": {"−1.5 to 0 eV": 0.7, "−0.3 to 0 eV": 0.25, "0 to 0.3 eV": 0.18, "0 to 1.5 eV": 0.21}, "shares_at_the_fermi_level_percent": {"Sc 3d": 36, "Pd 4d": 13, "Ag 4d": 1, "the rest": 51}, "states_at_the_fermi_level_per_eV_per_atom_of_its_element": {"Sc 3d": 0.31, "Pd 4d": 0.045, "Ag 4d": 0.011}}, "structure": {"cell": {"a": 5.621, "b": 11.225, "c": 4.044}, "sites": [["Sc", "4g", 0.2252, 0.1322, 0], ["Pd", "2b", 0, 0, 0.5], ["Pd", "4g", 0.2357, 0.3776, 0], ["Pd", "4h", 0.0208, 0.7499, 0.5], ["Ag", "2d", 0, 0.5, 0.5]], "relaxed_in": "r²SCAN", "starting_structure": "a calculated one from the Alexandria database"}, "ground_state": {"method": "r²SCAN", "program": "our DFT code", "energy_above_hull_meV_per_atom": 0, "magnetic_order": "none"}, "notes_on_the_results": {"notes": ["Within 1.5 eV of the Fermi level the density of states, per eV and atom and averaged over about 0.1 eV, is highest (1.58) at the upper end of that range. Within 1.5 eV of the Fermi level it is lowest (0.055) at +0.75 eV.", "The rest of the states lies in shells that aren't named, such as most elements' outer s, or in no orbital, as between the atoms. At the Fermi level it is so large that the named shells are a poor description. Most metals' empty p shells aren't projected on, so their neighbours' counts and shares take in part of that weight."]}, "run_times": {"this_property": ["Our DFT code, r²SCAN single point with density of states (16 atoms, 252 k-points, 1,152-point k-mesh for the density of states): 69 s on 16 vCPUs (AMD EPYC)."]}}